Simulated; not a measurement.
{"material": "amorphous Hf₅₄Al₄₆ oxide", "family": "amorphous high-κ oxides", "design": {"base": "Hf", "second": "Al", "second_percent": 46, "third": null, "third_percent": 0, "fourth": null, "fourth_percent": 0, "nitrogen": 0}, "nominal_atomic_percent": {"Al": 16.61, "Hf": 19.49, "O": 63.9}, "method": "The learned potential PET-MAD-S 1.6 cooled 6 melts of about 97 atoms (starting temperature 4100 to 4400 K) at 90 to 98 K/ps, with its pressure corrected to DFT's, to 45% of their starting temperature, and then to 300 K in a few ps. r²SCAN+rVV10 then relaxed each glass's atoms and volume at 0 K. Springs kept the hot anions from pairing. So fast a quench leaves more disorder than a real glass has, and the composition may really crystallise or unmix. VASP then calculated the cells in r²SCAN+rVV10 at one k-point, without spin. A cell counts as relaxed if no force is over 0.15 eV/Å. A learned potential proposes how the ions follow a strain or a field, and directions in which it slides are pinned. That can leave one cell's modulus a fifth too high. The moduli are Voigt's averages, an upper bound. Neighbours are counted within 1.32 times the cation's usual distance to its three nearest anions, and their means are over the cations. The mean bond length averages each kind of bond's median. The formation energy is from the elements' crystals and molecules, whose runs had their own cutoff and k-meshes, with no correction. The electrons' responses are plain r²SCAN's. The spectrum is of independent electrons on a finer mesh, with the empty bands raised by HSE06's shift. Tauc's line is fitted where α is 30,000 to 200,000 per cm, and no gap is given where it ends well below the cells' lowest transitions. The index is at 633 nm, from ε∞ in a finite field, with that spectrum's dispersion.", "check_against_measurements": {"summary": "Against measurements on dense films and bulk glasses of oxides and oxynitrides, this method's mean error, and its root-mean-square error in a change, were: density 1% low and 5% (45 cases); Young's modulus 18% low and 21% (29 cases); index 1% high and 3% (34 cases); dielectric constant κ 3% low and 37% (76 cases); Tauc gap 13% low and 23% (31 cases, and 1 with no value). Over amorphous materials of all sorts, they were 1% high and 2% for 50 bond lengths, and 1% high and 13% for 53 coordination numbers. No formation energy or thermal conductivity was compared.", "properties": {"density": {"bar": "met", "least_change_taken_as_resolved": "12%"}, "Young's modulus": {"bar": "missed, with an error in a change of 21% (23% among films), against a bar of 11% and 64% for predicting no change", "least_change_taken_as_resolved": "26%"}, "refractive index": {"bar": "missed, with an error in a change of 4.1% among films, against a bar of 3.5% and 19% for predicting no change", "least_change_taken_as_resolved": "7%"}, "dielectric constant κ": {"bar": "missed, with an error in a change of 37% (45% among films), against a bar of 15% and 90% for predicting no change", "least_change_taken_as_resolved": "57%"}, "Tauc gap": {"bar": "missed, with an error in a change of 23%, against a bar of 9% and 39% for predicting no change", "least_change_taken_as_resolved": "26%"}, "mean bond length": {"bar": "missed, with an error in a change of 2.7% among films, against a bar of 2% and 22% for predicting no change", "least_change_taken_as_resolved": "4%"}, "mean coordination number": {"bar": "missed, with an error in a change of 13% (15% among films), against a bar of 10% and 69% for predicting no change", "least_change_taken_as_resolved": "17%"}}}, "density_g_per_cm3": {"mean": 6.998, "standard_error": 0.063, "cells": 6}, "youngs_modulus_gpa": {"mean": 147.009, "standard_error": 6.185, "cells": 6}, "refractive_index": {"mean": 1.915, "standard_error": 0.003, "cells": 4}, "static_dielectric_constant": {"mean": 13.939, "standard_error": 0.261, "cells": 4}, "tauc_gap_ev": {"mean": 5.744, "standard_error": 0.055, "cells": 4}, "mean_coordination": {"mean": 5.505, "standard_error": 0.053, "cells": 6}, "mean_bond_length_angstrom": {"mean": 1.991, "standard_error": 0.004, "cells": 6}, "formation_energy_ev_per_atom": {"mean": -3.5, "standard_error": 0.005, "cells": 6}, "reuss_lower_bound_on_youngs_modulus_gpa": 133.429, "neighbours": {"Al": {"O": {"number": 4.573, "median_distance_angstrom": 1.801}}, "Hf": {"O": {"number": 6.289, "median_distance_angstrom": 2.107}}, "O": {"Al": {"number": 1.18, "median_distance_angstrom": 1.801}, "Hf": {"number": 1.927, "median_distance_angstrom": 2.107}}}, "spectrum": {"note": "Near and below the gap it includes the defect states that so fast a quench leaves.", "photon_energy_ev": [4.7, 5.2, 5.7, 6.2, 6.7, 7.2, 7.7, 8.2, 8.7], "epsilon_2": [0.0, 0.001, 0.03, 0.24, 0.82, 1.852, 2.997, 3.827, 4.112]}, "notes_on_the_results": {"remarks": ["HSE06's highest filled and lowest empty levels at Γ, which may be a defect's, lie 5.69, 5.23, 5.36, 5.45 eV apart in the cells. It puts the six levels on each side of the gap 1.14 eV further apart, on average, than r²SCAN does.", "Tauc's line is fitted to the cells' mean r²SCAN spectrum of independent electrons, raised by that much, where α is 30,000 to 200,000 cm⁻¹. α first reaches 10,000 cm⁻¹ at 5.90 eV and 100,000 cm⁻¹ at 6.65 eV.", "The cells' own indices are 1.919, 1.907, 1.916, 1.918, and those cells' mean density is 6.932 g/cm³."]}, "run_times": ["melt and quench on the learned potential PET-MAD-S 1.6 (with VASP's single points, to correct its pressure), 5 runs (97 atoms): 5,358 to 7,138 s each on 4 vCPUs (AMD EPYC, Intel Xeon).", "r²SCAN+rVV10 relaxation in VASP, 6 runs (97 atoms): 229 to 398 s each on 16 vCPUs (AMD EPYC, Intel Xeon).", "r²SCAN response to a field in VASP, 4 runs (97 atoms): 876 to 1,754 s each on 16 vCPUs (AMD EPYC, Intel Xeon).", "r²SCAN+rVV10 force constants in VASP, 4 runs (97 atoms): 421 to 874 s each on 16 vCPUs (AMD EPYC, Intel Xeon).", "r²SCAN+rVV10 elastic constants in VASP, 6 runs (97 atoms): 672 to 1,707 s each on 16 vCPUs (AMD EPYC, Intel Xeon).", "HSE06 levels in VASP, 4 runs (97 atoms): 92 to 230 s each on 16 vCPUs (AMD EPYC, Intel Xeon).", "r²SCAN optical spectrum in VASP, 4 runs (97 atoms): 379 to 540 s each on 16 vCPUs (AMD EPYC, Intel Xeon).", "melt and quench on the learned potential PET-MAD-S 1.6 (97 atoms): 4,944 s on 4 vCPUs (AMD EPYC)."]}